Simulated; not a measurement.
{"formula": "Mg2InGa", "space_group": "P4/mmm", "property": "optical response and colour of a metal", "method": {"name": "r²SCAN", "program": "dft", "known_error": "In our tests on 21 metals, its reflectance near 633 nm missed the measured one by 4 percentage points in the median, but by 19 to 28 in copper, TiN and AuAl₂, and in an earlier test by 38 in VN."}, "notes": ["The spectrum is that of independent particles, without local fields or spin–orbit coupling. The free electrons' damping isn't calculated, but taken as 0.1 eV. The transitions between bands are smeared by 0.1 eV, and their lifetimes, which would smooth peaks and dips, are left out.", "A reflectance is a flat surface's at normal incidence, and the colour is that of its mirror reflection in daylight. They and ε are means over polarisations. The film is free-standing and has that mean ε, and the sunlight is AM1.5G. The sphere is far smaller than the wavelength, and a value for a range is a mean over photon energy. The dip is the lowest clear local minimum from 390 to 750 nm, and its place is only rough.", "The lowest plasmon is taken as the first energy at which ε₁ rises through zero with an ε₂ under 2, or under 5 if that zero is sharp. The strongest peak of energy loss can lie far higher. Over 8 eV ε₁ often grazes zero, so the plasmon can be many eV wide, and another zero could have counted. Its energy hasn't been tested against measurement."], "caution": "The crystal's structure or ground state is in some doubt; see the notes after the results.", "values": {"unscreened_plasma_energy_of_free_electrons_eV": 9.52, "least_unscreened_plasma_energy_over_polarisations_eV": 8.9, "polarisation_of_plasmon_and_onset": "none, as they are those of the mean ε", "lowest_plasmon_eV": 12.24, "interband_onset_eV": null, "reflectance_percent": {"450 nm": 81, "550 nm": 78, "633 nm": 70, "650 nm": 70}, "permittivity_at_633_nm": {"ε1": -8.8, "ε2": 28}, "dip_in_reflectance": {"wavelength_nm": 700, "reflectance_percent": 66}, "interband_ε2": {"0.5 eV": 19, "0.75 eV": 16, "1 eV": 27, "1.25 eV": 24, "1.5 eV": 13, "2 eV": 29, "3 eV": 10, "5 eV": 1.6}, "plasmonic_quality_−ε1/ε2_at_633_nm": 0.31, "colour_CIELAB": {"L*": 90, "a*": -4, "b*": -4, "C*": 5}, "sunlight_absorbed_by_an_opaque_piece_percent": 17, "daylight_through_a_10_nm_film_percent": 13, "width_of_hyperbolic_range_eV": 0.05, "absorption_of_a_small_sphere_in_water_um2_per_um3": {"400 to 700 nm": 7.3, "700 to 1350 nm": 2.6}, "mean_interband_ε2_from_800_to_2500_nm": 21}, "structure": {"cell": {"a": 3.141, "c": 8.359}, "sites": [["Mg", "2g", 0, 0, 0.2733], ["In", "1c", 0.5, 0.5, 0], ["Ga", "1d", 0.5, 0.5, 0.5]], "relaxed_in": "r²SCAN", "starting_structure": "a calculated one from the Alexandria database"}, "ground_state": {"method": "r²SCAN", "program": "dft", "energy_above_hull_meV_per_atom": 24, "magnetic_order": "none"}, "notes_on_the_results": {"notes": ["The free electrons' plasma energy is 9.52 eV (9.8 across c and 8.9 along c). With the transitions between bands, the lowest plasmon lies at 12.24 eV, where the mean ε₁ rises through zero and ε₂, with the free electrons' part, is 0.09.", "Up to 8 eV, the mean ε₂ of the transitions between bands has local peaks of 34 at 0.9 eV and 31 at 2.1 eV. It is already over 1 at 0.3 eV, the lowest energy that is looked at, so no onset is given. A clear window, in which it stays under 1 just above the plasmon, is looked for only where the plasmon lies under 5 eV.", "At 633 nm, by axis, ε is −17 + 20i across c and 7.8 + 44i along c. Depending on the polarisation, it reflects 73% across c and 63% along c, a contrast of 10 points.", "Between 0.5 and 5 eV, a small sphere of it in water absorbs with its most prominent peak at 1.71 eV, where its cross-section for each volume is 15 μm² per μm³ and ε is −2.9 + 4.7i for the polarisation that absorbs most. By 5 eV that cross-section has risen further, to 78. The sphere's plasmon needs ε₁ near −3.5 and a small ε₂.", "From 1.79 eV to 1.84 eV the crystal is hyperbolic: ε₁ is negative for one polarisation and positive for another, and in both larger in size than ε₂. The loss matters least at 1.80 eV, where ε is −25 + 14i across c and 11 + 9.4i along c. Its lower end is set by the positive ε₁, and just beyond it ε is 7.5 + 7.6i along c. Its upper end is set by the positive ε₁, and just beyond it ε is 17 + 19i along c.", "The remaining notes are on the crystal's structure and ground state.", "The crystal's relaxation moved far from the starting structure."]}, "run_times": {"this_property": ["r²SCAN single point with independent-particle optics (4 atoms, 726 k-points, 363-point k-mesh for the optics, 49 bands, k·p interpolation between the k-points): 34 s on 4 vCPUs (AMD EPYC)."]}}